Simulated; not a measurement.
{"formula": "Ti2MoAl3", "space_group": "Cmmm", "property": "Bader charges", "method": {"name": "r²SCAN, with Bader's analysis of the density", "program": "our DFT code", "known_error": "In our tests on over 100 crystals, our DFT code's and VASP's mean charges of an element differed by 0.01 e in the median, and by about 0.3 e at most, in perchlorates, where our DFT code's match a calculation with all the electrons."}, "notes": ["Sites are numbered by element in the order of the structure's list, and are given only where an element's atoms differ by 0.05 e or more.", "A Bader charge is not an oxidation state: in a salt it's usually smaller, and in an alloy it also counts how the atoms share the space.", "Our own script averages the atoms' charges, and gives any maximum of the density on a bond between two like atoms of a non-metal or metalloid to those atoms.", "Electrons between the atoms, as in an electride, count as an atom's unless the density has a maximum there."], "caution": "The crystal's structure or ground state is in some doubt; see the notes after the results.", "structure": {"cell": {"a": 4.051, "b": 11.006, "c": 4.201}, "sites": [["Ti", "4i", 0, 0.3384, 0], ["Mo", "2a", 0, 0, 0], ["Al", "2c", 0.5, 0, 0.5], ["Al", "4j", 0, 0.1645, 0.5]], "relaxed_in": "r²SCAN", "starting_structure": "a calculated one from the Alexandria database"}, "values": {"mean_charges_e": {"Ti": 0.96, "Mo": -1.34, "Al": -0.19}, "charges_of_unlike_sites_e": {"Al1": -0.07, "Al2": -0.25}, "mean_basin_volumes_Å3": {"Ti": 11.7, "Mo": 22.7, "Al": 15.8}}, "ground_state": {"method": "r²SCAN", "program": "our DFT code", "energy_above_hull_meV_per_atom": 35, "magnetic_order": "ferrimagnetic", "kind_of_order_is_decided_in_this_method": false}, "notes_on_the_results": {"notes": ["The remaining notes are on the crystal's structure and ground state.", "DFT often gives a metal weak moments that the real one lacks, so this one's may not be real."]}, "run_times": {"this_property": ["Our DFT code, r²SCAN single point with Bader charges (6 atoms, 900 k-points, spin-polarised): 65 s on 4 vCPUs (AMD EPYC)."]}}